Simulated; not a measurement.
{"formula": "KCrO2", "space_group": "R-3m", "property": "lattice thermal conductivity", "of": {"temperature_K": 300}, "method": {"name": "the phonons' Boltzmann equation with three-phonon, four-phonon and isotope scattering but none by spins, and wave-like tunnelling between branches, on forces from r²SCAN+U", "program": "The DFT code, phono3py 4.13 and FourPhonon 1.3, with our own scripts for the force constants", "known_error": "In our test of r²SCAN near 300 K on 44 crystals that are bonded in three dimensions, it lay typically 13% above single crystals' measured values and 50% above polycrystals', and one in ten was off by a factor of 2. None of those was a metal or a magnet, or held hydrogen."}, "notes": ["The conductivity is a mean over directions, for the perfect lattice as it is at 0 K, whether or not that survives to this temperature.", "The force constants were fitted to the forces in 40 randomly displaced supercells, with Born charges found by perturbation theory with PBEsol+U, on the crystal as relaxed in that, with a U of 2.8 eV on Cr.", "The strongest bonds set the cubic forces' share, which says little of a loosely held atom.", "The carriers' medians are weighted by the heat that each mode carries, and that of the free path needn't be the product of the other two. These medians follow whichever modes still carry the heat, so more scattering can raise them.", "The carriers' speed along a direction is only its part that way, and the figures that name no direction are of the mean.", "Branches are counted from the lowest at each wavevector.", "The phonons' mesh has 3,969 wavevectors, and a listed mode's share of the heat is that of all its equivalent wavevectors together. The modes nearest Γ also stand for the longer waves that the mesh misses, so their shares, and those of the lowest frequencies, depend on the mesh.", "Tunnelling between branches is in the conductivity, and is left out of the shares of the heat and of the medians.", "The grains' walls are taken to scatter every phonon. The values by axis within one grain include tunnelling.", "The crystal is taken as perfectly ordered, and any mixing of its elements on one kind of site, as in a solid solution, would usually lower the conductivity, and greatly if their masses differ widely.", "The heat capacity and the diffusivity too are the vibrations' alone.", "Wavevectors q are in the reciprocal axes of the conventional cell.", "The remaining notes are on the crystal's structure and ground state.", "In our tests on oxides, the gap in r²SCAN with a U missed measured ones by 0.5 eV on average, and was about as often too wide as too narrow.", "r²SCAN+U can choose the wrong magnetic order, or give one to a crystal that really has none."], "caution": "The crystal's structure or ground state is in some doubt; see the notes after the results.", "values": {"conductivity_W_per_m_K": 23, "conductivity_by_axis_W_per_m_K": {"a": 28, "b": 28, "c": 14}, "isotopically_pure_conductivity_W_per_m_K": 23, "conductivity_in_100_nm_grains_W_per_m_K": 16, "conductivity_by_axis_within_one_100_nm_grain_W_per_m_K": {"a": 20, "b": 20, "c": 8.0}, "frequency_below_which_heat_is_carried_in_100_nm_grains_cm-1": {"50%": 170, "90%": 302}, "percent_of_heat_by_the_lowest_three_branches_in_100_nm_grains": 56, "lattice_thermal_diffusivity_mm2_per_s": 8.4, "isochoric_heat_capacity_MJ_per_m3_K": 2.71, "heat_carriers": {"median_free_path_nm": 24, "median_speed_km_per_s": 3.9, "median_lifetime_ps": 7.0, "percent_of_heat_capacity_that_carries_half_the_heat": 5.3}, "heat_carriers_along_the_best_direction": {"median_speed_km_per_s": 3.0, "median_lifetime_ps": 6.2, "percent_of_heat_capacity_that_carries_half_the_heat": 4.2}, "heat_carriers_along_the_worst_direction": {"median_speed_km_per_s": 3.0, "median_lifetime_ps": 12, "percent_of_heat_capacity_that_carries_half_the_heat": 0.61}, "frequency_below_which_heat_is_carried_cm-1": {"50%": 144, "90%": 285}, "percent_of_heat_by_frequency_cm-1": {"0 to 50": 14, "50 to 100": 17, "100 to 150": 21, "150 to 200": 18, "200 to 250": 13, "250 to 300": 8, "300 to 350": 4, "over 350": 4}, "percent_of_heat_by_branch": {"1": 18, "2": 23, "3": 25, "4": 13, "5": 11, "6": 7, "7 to 12": 3}, "modes_that_carry_the_most_heat": [{"branch": 3, "at": "q = (1/21, 0, 0)", "equivalent_wavevectors": 6, "frequency_cm-1": 50, "speed_km_per_s": 8.1, "lifetime_ps": 50, "percent_of_heat": 3.4}, {"branch": 2, "at": "q = (1/21, 0, 0)", "equivalent_wavevectors": 6, "frequency_cm-1": 28, "speed_km_per_s": 4.7, "lifetime_ps": 96, "percent_of_heat": 2.2}, {"branch": 1, "at": "q = (1/21, 0, 1/3)", "equivalent_wavevectors": 6, "frequency_cm-1": 35, "speed_km_per_s": 4.0, "lifetime_ps": 120, "percent_of_heat": 1.9}, {"branch": 2, "at": "q = (0, 1/21, 1/3)", "equivalent_wavevectors": 6, "frequency_cm-1": 44, "speed_km_per_s": 5.0, "lifetime_ps": 75, "percent_of_heat": 1.8}, {"branch": 2, "at": "q = (1/21, 0, 1/3)", "equivalent_wavevectors": 6, "frequency_cm-1": 42, "speed_km_per_s": 4.9, "lifetime_ps": 74, "percent_of_heat": 1.7}, {"branch": 3, "at": "q = (0, 0, 1/3)", "equivalent_wavevectors": 2, "frequency_cm-1": 48, "speed_km_per_s": 7.7, "lifetime_ps": 53, "percent_of_heat": 1.3}, {"branch": 3, "at": "q = (0, 1/21, 1/3)", "equivalent_wavevectors": 6, "frequency_cm-1": 61, "speed_km_per_s": 6.8, "lifetime_ps": 25, "percent_of_heat": 1.1}, {"branch": 3, "at": "q = (1/21, 1/21, 0)", "equivalent_wavevectors": 6, "frequency_cm-1": 84, "speed_km_per_s": 7.5, "lifetime_ps": 19, "percent_of_heat": 0.9}], "heat_capacity_weighted_anharmonic_linewidth_percent_of_frequency": 0.82, "cubic_forces_at_classical_thermal_displacements_percent_of_harmonic": 15, "four_phonon_percent_of_heat_carrying_phonons_scattering": 7, "tunnelling_percent_of_conductivity": 1}, "structure": {"cell": {"a": 3.055, "c": 17.85}, "sites": [["K", "3a", 0, 0, 0], ["Cr", "3b", 0, 0, 0.5], ["O", "6c", 0, 0, 0.2236]], "relaxed_in": "r²SCAN+U (U = 1 eV on Cr)", "starting_structure": "a measured one from the Crystallography Open Database"}, "ground_state": {"method": "r²SCAN+U", "program": "dft", "energy_above_hull_meV_per_atom": 0, "magnetic_order": "antiferromagnetic"}, "notes_on_the_results": {"notes": ["The forces are those of the antiferromagnetic state that was calculated, at 0 K. Its spins then have less symmetry than the crystal, so the fit averages the force constants over their domains, and misses the harmonic forces by 4.2%. Heat that the spins carry is left out, and so is their scattering of phonons. That scattering would lower the lattice's part, above all where the spins are disordered. In our test at 300 K, MnF₂, MnO and MnTe, and NiO and Fe₂O₃ with a U, came out at 0.7 to 1.4 times their measured conductivities, but Cr₂O₃ at 3.4 times.", "The conductivity would be 9% higher without four-phonon scattering, and 5% lower in the relaxation-time approximation.", "Our own correction for the longest sound waves, which phono3py's mesh samples poorly, gives 6% of the conductivity.", "By the fitted force constants, the lowest optical mode at Γ is 141 cm⁻¹, moving the atoms mostly perpendicular to c, with 68% of its kinetic energy on K and 26% on Cr; and the lowest mode of the waves that double the cell, at q = (0, 0, 3/2), is 84 cm⁻¹, moving the atoms mostly perpendicular to c, with 68% of its kinetic energy on Cr and 32% on O. A mode can be low because its atoms are heavy, so these shares needn't show which atom is held most loosely.", "A separate calculation of its harmonic spectrum, by frozen waves, found no imaginary mode at its own wavevectors.", "The remaining notes are on the crystal's structure and ground state.", "The lowest calculated mixture of competing phases rests on the fitted energy of Cr, with which that metal's compounds are usually off by 0.1 eV for each of its atoms, and seldom by over 0.3. Alloys and other metal-rich compounds of Cr are left out in r²SCAN+U, and one of them might lower the mixture."]}, "run_times": {"this_property": ["Drawing of randomly displaced supercells: 2 s on 4 vCPUs (AMD EPYC).", "r²SCAN+U single point, 44 runs (spin-polarised): from 11 s (64 atoms, 4 k-points) to 48 s (80 atoms, 12 k-points) on 16 vCPUs, summing to 14 min.", "PBEsol+U single point (16 atoms, 60 k-points, spin-polarised): 8 s on 4 vCPUs (AMD EPYC).", "PBEsol+U single point (16 atoms, 225 k-points, spin-polarised): 8 s on 16 vCPUs (AMD EPYC).", "PBEsol+U relaxation (16 atoms, 60 k-points, spin-polarised, 6 steps): 7 s on 16 vCPUs (AMD EPYC).", "PBEsol+U single point with band energies, 3 runs (16 atoms, 225 k-points, spin-polarised): from 11 s (bands at 26 k-points) to 14 s (bands at 111 k-points) on 16 vCPUs (AMD EPYC), summing to 37 s.", "PBEsol+U DFPT permittivity and Born charges with their ground state (16 atoms, 80 k-points, further k-points of its own for the field's response, spin-polarised): 24 s on 16 vCPUs (AMD EPYC).", "phono3py and FourPhonon, phonon Boltzmann transport with three-phonon scattering and randomly sampled four-phonon processes, after a fit of force constants to given forces (4 atoms, 3,969 three-phonon q-points): 5.5 min on 16 vCPUs (AMD EPYC).", "Together these used 5.5 vCPU-hours."]}}